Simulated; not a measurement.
{"material": "amorphous Ta₅₇Bi₂₂Hf₂₁ oxide", "family": "optical oxide films and glasses", "design": {"base": "Ta", "second": "Bi", "second_percent": 22, "third": "Hf", "third_percent": 21, "fourth": null, "fourth_percent": 0}, "nominal_atomic_percent": {"Bi": 6.93, "Hf": 6.61, "O": 68.5, "Ta": 17.95}, "method": "One cell of this glass, which learned potentials quenched from the melt and DFT then relaxed. One cell's values scatter about the glass's. Springs kept the hot anions from pairing. So fast a quench leaves more disorder than a real glass has, and the composition may really crystallise or unmix. VASP then calculated the cells in r²SCAN+rVV10 at one k-point, without spin. A cell counts as relaxed if no force is over 0.15 eV/Å. A learned potential proposes how the ions follow a strain or a field, and directions in which it slides are pinned. That can leave one cell's modulus a fifth too high. The moduli are Voigt's averages, an upper bound. Neighbours are counted within 1.32 times the cation's usual distance to its three nearest anions, and their means are over the cations. The mean bond length averages each kind of bond's median. The formation energy is from the elements' crystals and molecules, whose runs had their own cutoff and k-meshes, with no correction. The electrons' responses are plain r²SCAN's. ε∞ and the Born charges are from our DFT code, by perturbation theory on a 3×3×3 mesh, and the ions' part of κ from its r²SCAN+rVV10 forces at one k-point. For the charges and the ions' part, our DFT code first relaxed each cell's atoms and volume again, in r²SCAN+rVV10. ε∞, the other values and any relaxed structure shown are of the cells as VASP had relaxed them. The spectrum is VASP's, of independent electrons on a 2×2×2 mesh, with the empty bands raised by HSE06's shift. Tauc's line is fitted where α is 30,000 to 200,000 per cm, and no gap is given where it ends well below the cells' lowest transitions. The index is at 633 nm, from our DFT code's ε∞, with that spectrum's dispersion.", "check_against_measurements": {"summary": "Against measurements on dense films and bulk glasses of oxides and oxynitrides, this method's mean error, and its root-mean-square error in a change, were: density 1% low and 5% (45 cases); Young's modulus 18% low and 21% (29 cases); index 1% high and 3% (34 cases); dielectric constant κ 3% low and 37% (76 cases); Tauc gap 13% low and 23% (31 cases, and 1 with no value). Over amorphous materials of all sorts, they were 1% high and 2% for 50 bond lengths, and 1% high and 13% for 53 coordination numbers. No formation energy or thermal conductivity was compared. Those cases had ε∞, the Born charges and the forces from VASP, so the index and κ with our DFT code's haven't been compared with measurements.", "properties": {"density": {"bar": "met", "least_change_taken_as_resolved": "12%"}, "Young's modulus": {"bar": "missed, with an error in a change of 21% (23% among films), against a bar of 11% and 64% for predicting no change", "least_change_taken_as_resolved": "26%"}, "refractive index": {"bar": "missed, with an error in a change of 4.1% among films, against a bar of 3.5% and 19% for predicting no change", "least_change_taken_as_resolved": "7%"}, "dielectric constant κ": {"bar": "missed, with an error in a change of 37% (45% among films), against a bar of 15% and 90% for predicting no change", "least_change_taken_as_resolved": "57%"}, "Tauc gap": {"bar": "missed, with an error in a change of 23%, against a bar of 9% and 39% for predicting no change", "least_change_taken_as_resolved": "26%"}, "mean bond length": {"bar": "missed, with an error in a change of 2.7% among films, against a bar of 2% and 22% for predicting no change", "least_change_taken_as_resolved": "4%"}, "mean coordination number": {"bar": "missed, with an error in a change of 13% (15% among films), against a bar of 10% and 69% for predicting no change", "least_change_taken_as_resolved": "17%"}}}, "atoms_in_the_cell": {"Bi": 7, "Hf": 6, "O": 70, "Ta": 19}, "density_g_per_cm3": 8.022, "youngs_modulus_gpa": 82.332, "mean_coordination": 5.812, "mean_bond_length_angstrom": 2.08, "formation_energy_ev_per_atom": -2.867, "static_dielectric_constant": 20.756, "refractive_index": 2.14, "tauc_gap_ev": 4.388, "bulk_modulus_gpa": 66.959, "shear_modulus_gpa": 31.787, "electronic_dielectric_constant": 4.383, "hse06_gap_between_levels_at_gamma_ev": 4.347, "failures": [], "structure_from_the_learned_potential": {"cubic_cell_side_angstrom": 11.483, "positions_angstrom": {"Bi": [[11.168, 5.2, 4.937], [6.732, 6.547, 6.121], [3.94, 8.024, 1.381], [10.989, 1.81, 6.099], [7.689, 6.037, 2.302], [9.47, 0.373, 1.359], [4.188, 9.208, 4.929]], "Hf": [[10.235, 8.205, 3.144], [0.493, 2.753, 2.47], [5.975, 10.628, 9.788], [4.859, 3.751, 7.188], [11.469, 8.949, 0.106], [7.462, 4.84, 8.885]], "O": [[9.065, 9.318, 4.498], [11.256, 7.35, 1.459], [0.192, 3.033, 4.347], [6.913, 10.209, 5.249], [10.699, 10.363, 6.073], [6.71, 1.69, 4.739], [1.436, 8.073, 10.527], [6.547, 7.657, 3.994], [11.471, 7.434, 4.652], [6.622, 10.9, 7.865], [7.019, 0.226, 11.343], [4.065, 6.538, 10.047], [3.843, 2.852, 5.502], [10.928, 10.723, 10.7], [3.785, 7.299, 3.555], [11.277, 5.224, 11.151], [8.886, 3.625, 9.731], [7.264, 4.361, 3.583], [9.164, 1.948, 2.925], [1.675, 0.171, 9.34], [5.495, 4.176, 9.256], [7.636, 11.081, 2.387], [5.824, 1.957, 7.352], [1.651, 0.979, 5.827], [4.605, 3.763, 0.306], [2.532, 7.601, 7.991], [0.738, 9.519, 7.998], [9.254, 3.351, 5.506], [4.519, 0.135, 5.588], [8.122, 8.471, 7.049], [5.02, 10.19, 0.188], [10.863, 1.125, 8.25], [2.428, 6.498, 1.312], [3.311, 5.012, 7.697], [7.041, 5.595, 10.768], [1.929, 5.321, 4.72], [3.256, 2.531, 8.145], [4.896, 7.907, 6.482], [2.739, 11.048, 3.545], [8.828, 4.543, 1.08], [4.978, 1.386, 1.918], [0.137, 0.733, 2.39], [0.533, 3.524, 6.982], [11.42, 4.872, 2.666], [2.454, 2.091, 3.084], [10.48, 8.115, 9.879], [8.416, 0.516, 6.307], [0.335, 9.602, 3.944], [1.622, 3.09, 9.886], [4.73, 9.156, 9.124], [9.378, 6.394, 3.567], [4.908, 5.301, 5.553], [4.556, 0.602, 9.674], [9.526, 10.098, 8.279], [0.909, 5.634, 8.877], [10.557, 9.896, 1.772], [11.245, 7.467, 7.135], [5.244, 6.446, 1.034], [1.807, 3.858, 1.295], [10.726, 2.523, 0.674], [5.533, 9.822, 2.685], [6.86, 4.399, 7.014], [7.473, 9.006, 9.939], [1.653, 9.68, 1.171], [4.046, 4.254, 2.849], [6.075, 6.579, 8.249], [8.694, 6.408, 8.629], [2.249, 9.079, 5.767], [8.363, 8.428, 2.19], [2.867, 1.613, 0.221]], "Ta": [[8.783, 10.166, 6.326], [3.109, 1.292, 4.84], [0.854, 7.509, 8.796], [8.775, 8.281, 8.897], [7.268, 9.304, 3.491], [4.397, 7.541, 8.384], [6.333, 0.547, 6.342], [0.827, 5.651, 1.211], [8.083, 2.818, 4.193], [1.151, 10.647, 2.672], [1.792, 4.027, 8.272], [5.227, 5.327, 10.903], [11.321, 10.978, 8.879], [3.649, 5.488, 4.168], [0.445, 8.86, 5.94], [5.933, 11.311, 1.359], [9.898, 3.93, 11.268], [2.896, 1.47, 9.754], [3.607, 2.761, 1.544]]}}, "structure_relaxed_by_dft": {"cubic_cell_side_angstrom": 11.365, "positions_angstrom": {"Bi": [[11.011, 5.077, 4.811], [6.623, 6.497, 5.952], [3.981, 7.958, 1.287], [10.802, 1.754, 5.993], [7.677, 6.026, 2.181], [9.411, 0.403, 1.312], [4.133, 9.219, 4.895]], "Hf": [[10.181, 8.138, 3.286], [0.521, 2.767, 2.313], [5.982, 10.495, 9.616], [4.776, 3.781, 7.021], [0.008, 8.811, 0.245], [7.402, 4.733, 8.704]], "O": [[8.949, 9.268, 4.556], [11.178, 7.285, 1.638], [0.136, 2.961, 4.193], [6.754, 10.129, 5.19], [10.574, 10.347, 6.169], [6.532, 1.759, 4.639], [1.236, 7.32, 10.828], [6.507, 7.541, 3.846], [11.347, 7.403, 4.842], [6.793, 10.804, 7.706], [7.016, 0.199, 11.179], [4.109, 6.601, 10.097], [3.746, 2.863, 5.434], [10.851, 10.638, 10.705], [3.76, 7.492, 3.507], [11.04, 5.142, 11.009], [8.747, 3.464, 9.552], [7.134, 4.417, 3.522], [8.991, 1.969, 2.857], [1.667, 0.171, 9.211], [5.442, 4.163, 9.122], [7.523, 10.982, 2.386], [5.791, 2.001, 7.313], [1.566, 0.933, 5.734], [4.631, 3.676, 0.205], [2.402, 7.516, 8.172], [0.72, 9.394, 8.112], [9.157, 3.406, 5.414], [4.429, 0.21, 5.59], [7.979, 8.379, 6.997], [5.002, 10.033, 0.085], [10.688, 1.163, 8.198], [2.548, 6.286, 1.742], [3.28, 5.073, 7.638], [7.091, 5.536, 10.614], [1.928, 5.296, 4.544], [3.261, 2.535, 8.008], [4.769, 7.765, 6.386], [2.775, 10.918, 3.518], [8.651, 4.3, 1.077], [4.958, 1.365, 1.878], [0.13, 0.728, 2.37], [0.551, 3.465, 6.799], [11.328, 4.822, 2.46], [2.418, 2.064, 2.989], [10.356, 8.064, 9.919], [8.339, 0.625, 6.094], [0.381, 9.568, 4.039], [1.594, 3.039, 9.737], [4.711, 9.092, 8.88], [9.33, 6.31, 3.625], [4.77, 5.313, 5.325], [4.577, 0.578, 9.478], [9.382, 10.007, 8.293], [0.736, 5.47, 8.689], [10.538, 9.781, 1.856], [10.921, 7.478, 7.288], [5.328, 6.289, 1.144], [1.846, 3.838, 1.118], [10.63, 2.375, 0.576], [5.451, 9.639, 2.555], [6.774, 4.354, 6.805], [7.368, 8.817, 9.849], [1.71, 9.538, 1.164], [4.068, 4.155, 2.767], [6.017, 6.486, 8.159], [8.681, 6.263, 8.516], [2.239, 9.046, 5.88], [8.384, 8.392, 2.196], [2.852, 1.519, 0.183]], "Ta": [[8.606, 10.136, 6.377], [3.024, 1.309, 4.762], [0.691, 7.307, 8.863], [8.692, 8.129, 8.799], [7.214, 9.241, 3.452], [4.322, 7.424, 8.272], [6.25, 0.637, 6.228], [0.912, 5.707, 1.065], [7.948, 2.871, 4.118], [1.151, 10.536, 2.669], [1.78, 3.952, 8.115], [5.275, 5.287, 10.787], [11.168, 10.905, 8.866], [3.572, 5.586, 3.878], [0.431, 8.838, 6.065], [5.886, 11.175, 1.294], [9.743, 3.806, 11.102], [2.907, 1.444, 9.628], [3.615, 2.756, 1.48]]}}, "run_times": ["r²SCAN response to a field in our DFT code, 8 runs (98 to 102 atoms): 40 to 61 s each on one H100.", "r²SCAN+rVV10 relaxation in our DFT code, 4 runs (98 to 102 atoms): 85 to 117 s each on 8 vCPUs (AMD EPYC, Intel Xeon).", "r²SCAN+rVV10 force constants in our DFT code, along moves proposed by the learned potential PET-MAD-S 1.6, 4 runs (98 to 102 atoms): 173 to 251 s each on 8 vCPUs (AMD EPYC)."]}